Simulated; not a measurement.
{"material": "AlN with Ga on 8.33% of the cation sites, stress-free", "series": ["AlN with 4 X on cation sites, in a cell of 48 formula units, stress-free: the element X changes", "Wurtzites with 4 Ga on cation sites, in a cell of 48 formula units, stress-free: the host changes", "AlN with n Ga on cation sites, in a cell of 48 formula units, stress-free: the number n changes"], "method": "Plane-wave PAW DFT in our DFT code, with static nuclei, in a neutral periodic cell of 48 formula units, Al44Ga4N48. Structures were searched with the learned potential PET-MAD, which also proposed the steps, and relaxed on r²SCAN+rVV10's forces at the k-point (¼, ¼, ¼). Values in r²SCAN, PBEsol and LDA are each relaxed again in that functional, on its own lattice, and HSE06's are single points on the r²SCAN+rVV10 structures. Energies, gaps and charges are taken on four k-points that include Γ, after a search for lower electronic states, which also tries spin in the main method, and in the others if the gap is narrow. A gap is between the last filled and the first empty level there, a defect's included. The smooth cutoff is centred at 570 eV, or 510 eV in HSE06. The cell's size and c/a are free, and it keeps its hexagonal shape. The cations are in one fixed quasi-random arrangement. Coordinations are Hoppe's effective ones, with their weighted bond lengths. The dopants' and vacancies' sites aren't searched again in the reversed state, so it can differ in energy. Uniform reversal is a climbing elastic band on which the columns of atoms along c are held in step. The atoms are otherwise free. A barrier is its top over the starting state. That top wasn't tested for a second unstable direction, so a lower way may lie beside it. The polarisation is half the charge that a reversal moves along c, by Berry phases. Those phases, and the images' and the reversed state's energies, are at (¼, ¼, ¼). The steepest slope is the field along c at which the band's own path would run downhill throughout. Nothing is relaxed in a field, so it only estimates the intrinsic coercive field. Real films switch by nuclei and moving walls, at lower fields. The free path holds no atoms, and its barrier depends on the cell's size. It was searched with PET-MAD, on which its way between the saddles rests. The other methods have only the saddle that is highest in the main one.", "known_errors": ["The checks against measurements give mean differences, for r²SCAN+rVV10 unless another method is named. Our marks were set beforehand. A value's is in brackets, and changes between compositions or stresses have to be within 50% of their size, with 80% going the right way.", "The polarisation, against the remanent one of AlScN, AlBN, AlYN, AlGdN, GaScN and ZnMgO films: 7% off on 15 values (mark 10%); the changes are 37% off; 6 of 6 go the right way. This met our marks.", "The steepest slope of a uniform reversal's energy against its polarisation, in stress-free cells, against alloy films' coercive fields: 4.0 times as large on 9 values (mark 50%). This missed our marks. In clamped AlScN it's 6 times. Films switch by nuclei and moving walls.", "That slope's relative changes, against those of coercive fields: the changes are 39% off; 12 of 14 go the right way. This met our marks.", "Barriers have no measured values. Other dopants weren't checked, nor the effects of vacancies.", "VASP's r²SCAN+rVV10 differs by 1% on 6 barriers (of 228 meV per formula unit on average).", "In undoped crystals, on 24 barriers (of 409 meV per formula unit on average), the differences from the RPA are 3% for r²SCAN+rVV10, 4% for r²SCAN, 8% for PBEsol, 4% for LDA and 2% for HSE06.", "The free path is searched twice, the second time harder, and the lower sound one is kept. ", "Our DFT code warns that the Berry phases' mesh is coarse, but 2×2×4 k-points changed 7 polarisations by 0.2% at most.", "Another quasi-random arrangement of the dopants changed 12 uniform barriers by 4% on average, and 19 meV per formula unit at most."], "starting_state": {"r²SCAN+rVV10": {"a_A": 3.109, "c_A": 4.993, "c_over_a": 1.606, "mean_u": 0.381, "least_and_most_buckling_of_a_column_A": [0.57, 0.61], "volume_per_cation_site_A3": 20.9, "by_element": {"Al": {"coordination": 4.0, "bond_A": 1.889, "bader_charge_e": 2.5}, "Ga": {"coordination": 4.0, "bond_A": 1.941, "bader_charge_e": 1.66}, "N": {"coordination": 4.0, "bond_A": 1.893, "bader_charge_e": -2.43}}}, "gap_eV": {"r²SCAN+rVV10": 4.62, "HSE06": 5.38}}, "uniform_reversal": {"by the layered hexagonal structure": {"motion": "Each buckled layer flattens, and buckles the other way.", "barrier_meV_per_formula_unit": {"r²SCAN+rVV10": 256.7, "r²SCAN": 266.0, "PBEsol": 224.4, "LDA": 225.1, "HSE06": 254.6}, "polarisation_uC_per_cm2": {"r²SCAN+rVV10": 135.3, "r²SCAN": 135.0, "PBEsol": 134.2, "LDA": 136.5}, "steepest_slope_as_a_field_there_and_back_MV_per_cm": {"r²SCAN+rVV10": [34.2, 34.1], "r²SCAN": [35.0, 34.8], "PBEsol": [30.3, 30.3], "LDA": [30.9, 30.9]}, "reversed_state's_energy_meV_per_formula_unit": {"r²SCAN+rVV10": 0.0, "r²SCAN": 0.0, "PBEsol": 0.0, "LDA": 0.0}, "r²SCAN+rVV10": {"anions'_mean_travel_against_the_cations_A": 1.188, "effective_charge_of_an_anion_over_that_travel_e": -2.97, "images": {"charge_switched_uC_per_cm2": [0.0, 8.4, 21.7, 41.7, 70.6, 107.9, 136.0, 162.5, 200.2, 228.9, 248.9, 262.1, 270.5], "energy_meV_per_formula_unit": [0.0, 19.9, 77.8, 158.7, 231.4, 257.0, 254.5, 257.0, 230.9, 158.1, 77.2, 19.9, 0.0], "largest_force_left_eV_per_A": 0.08}}, "top": {"r²SCAN+rVV10": {"a_A": 3.276, "c_A": 4.243, "c_over_a": 1.296, "mean_u": 0.4778, "least_and_most_buckling_of_a_column_A": [0.09, 0.1], "volume_per_cation_site_A3": 19.71, "by_element": {"Al": {"coordination": 4.4, "bond_A": 1.933, "bader_charge_e": 2.53}, "Ga": {"coordination": 4.3, "bond_A": 1.97, "bader_charge_e": 1.73}, "N": {"coordination": 4.4, "bond_A": 1.936, "bader_charge_e": -2.46}}}, "gap_eV": {"r²SCAN+rVV10": 3.72, "HSE06": 4.48}}}}, "lowest_free_path_found": {"search": "PET-MAD relaxed 10 paths, towards 1 reversed state. The one that was kept, by its r²SCAN+rVV10 top, began as the route by the layered hexagonal structure, taken by single columns. It has 22 high summits in PET-MAD, of which r²SCAN+rVV10 refined 1.", "barrier_meV_per_formula_unit": {"r²SCAN+rVV10": 94.5, "r²SCAN": 90.6, "PBEsol": 92.0, "LDA": 95.9, "HSE06": 90.8}, "r²SCAN+rVV10": {"barrier_eV_per_cell": 4.54, "barrier_over_the_lowest_uniform_one": 0.37, "columns_at_the_top": {"under a fifth of the way": 7, "on their way": 1, "over four fifths of the way": 16}}, "top": {"r²SCAN+rVV10": {"a_A": 3.119, "c_A": 5.063, "c_over_a": 1.623, "mean_u": 0.5455, "least_and_most_buckling_of_a_column_A": [-0.64, 0.65], "volume_per_cation_site_A3": 21.33, "by_element": {"Al": {"coordination": 3.9, "bond_A": 1.885, "bader_charge_e": 2.5}, "Ga": {"coordination": 4.0, "bond_A": 1.937, "bader_charge_e": 1.67}, "N": {"coordination": 3.9, "bond_A": 1.888, "bader_charge_e": -2.43}}}, "gap_eV": {"r²SCAN+rVV10": 4.14, "HSE06": 4.88}}}, "changes": {"from": "AlN, stress-free", "the barrier to uniform reversal by the layered hexagonal structure, in meV per formula unit": {"r²SCAN+rVV10": 30.5, "r²SCAN": 31.2, "PBEsol": 29.9, "LDA": 31.0, "HSE06": 31.0, "methods_agree_on_the_sign": "yes"}, "the barrier on the lowest free path found, in meV per formula unit": {"r²SCAN+rVV10": -0.5, "r²SCAN": -0.8, "PBEsol": -0.5, "LDA": -0.1, "HSE06": -1.2, "methods_agree_on_the_sign": "too close to tell"}, "the polarisation that reverses by the layered hexagonal structure, in μC/cm²": {"r²SCAN+rVV10": 0.3, "r²SCAN": 0.3, "PBEsol": 0.4, "LDA": 0.5, "methods_agree_on_the_sign": "too close to tell"}}, "r²SCAN+rVV10_structure_at_the_top_by_the_layered_hexagonal_structure": {"cell_A": [[9.827, 0.0, 0.0], [0.0, 11.347, 0.0], [0.0, 0.0, 8.487]], "fractional_positions": {"Al": "0.9995 0.0003 0.9760; 0.1660 0.2499 0.9765; 0.0000 0.1666 0.2255; 0.1662 0.4167 0.2238; 0.9994 0.0004 0.4755; 0.1658 0.2497 0.4751; 0.0000 0.1666 0.7260; 0.1649 0.4159 0.7279; 0.9994 0.5000 0.9759; 0.1659 0.7500 0.9762; 0.0004 0.6663 0.2254; 0.1664 0.9167 0.2235; 0.9993 0.5002 0.4757; 0.1658 0.7498 0.4754; 0.0002 0.6665 0.7262; 0.1654 0.9163 0.7280; 0.3331 0.9999 0.9742; 0.5005 0.2488 0.9784; 0.3327 0.1661 0.2235; 0.4994 0.4163 0.2219; 0.5007 0.2494 0.4730; 0.3325 0.1670 0.7279; 0.3323 0.5004 0.9758; 0.5006 0.7501 0.9742; 0.3325 0.6667 0.2235; 0.5000 0.9176 0.2233; 0.4999 0.7504 0.4774; 0.3327 0.6683 0.7283; 0.5008 0.9170 0.7282; 0.6674 0.0001 0.9758; 0.8335 0.2499 0.9760; 0.6673 0.1663 0.2257; 0.8345 0.4161 0.2257; 0.6676 0.0003 0.4757; 0.8336 0.2499 0.4755; 0.6676 0.1662 0.7258; 0.8343 0.4158 0.7258; 0.6681 0.5005 0.9760; 0.8335 0.7502 0.9736; 0.8336 0.9174 0.2255; 0.6676 0.4994 0.4755; 0.8344 0.7507 0.4779; 0.6670 0.6674 0.7242; 0.8338 0.9172 0.7260", "Ga": "0.3330 0.9998 0.4777; 0.5007 0.4157 0.7295; 0.3335 0.4998 0.4765; 0.6671 0.6673 0.2277", "N": "0.9998 0.0005 0.2145; 0.1662 0.2498 0.2144; 0.9998 0.1665 0.4647; 0.1635 0.4152 0.4639; 0.0000 0.0004 0.7147; 0.1663 0.2498 0.7149; 0.9997 0.1666 0.9646; 0.1651 0.4160 0.9654; 0.9997 0.5003 0.2145; 0.1660 0.7499 0.2144; 0.9998 0.6663 0.4649; 0.1635 0.9153 0.4638; 0.9998 0.5000 0.7148; 0.1661 0.7502 0.7149; 0.9999 0.6663 0.9644; 0.1651 0.9162 0.9653; 0.3329 0.9997 0.2081; 0.5003 0.2482 0.2150; 0.3328 0.1692 0.4636; 0.5028 0.4152 0.4574; 0.3328 0.9999 0.7226; 0.5001 0.2465 0.7138; 0.3330 0.1677 0.9654; 0.5010 0.4160 0.9726; 0.3321 0.5005 0.2086; 0.4975 0.7515 0.2136; 0.3332 0.6696 0.4641; 0.5030 0.9159 0.4641; 0.3303 0.5014 0.7222; 0.4990 0.7508 0.7156; 0.3330 0.6680 0.9652; 0.5014 0.9169 0.9650; 0.6672 0.0000 0.2145; 0.8336 0.2498 0.2148; 0.6674 0.1664 0.4644; 0.8339 0.4162 0.4646; 0.6671 0.0001 0.7148; 0.8336 0.2497 0.7145; 0.6673 0.1666 0.9648; 0.8338 0.4161 0.9645; 0.6683 0.4980 0.2144; 0.8365 0.7518 0.2139; 0.6670 0.6670 0.4725; 0.8335 0.9169 0.4649; 0.6698 0.5003 0.7144; 0.8348 0.7510 0.7152; 0.6670 0.6668 0.9581; 0.8335 0.9170 0.9644"}}, "run_times": ["one route's r²SCAN+rVV10 relaxations and elastic bands in our DFT code, with starts and steps from PET-MAD (96 atoms): 668 s on 4 vCPUs (AMD EPYC).", "a search for paths with PET-MAD, and its r²SCAN+rVV10 saddles in our DFT code (96 atoms): 2,906 s on 8 vCPUs (AMD EPYC).", "a search for paths with PET-MAD, and its r²SCAN+rVV10 saddles in our DFT code (96 atoms): 4,944 s on 16 vCPUs (AMD EPYC).", "r²SCAN+rVV10 single points in our DFT code, with a search for lower electronic states and Bader charges (96 atoms): 161 s on 16 vCPUs (AMD EPYC).", "the phases, bands and saddle relaxed again in r²SCAN, in our DFT code, with steps from PET-MAD (96 atoms): 271 s on 8 vCPUs (AMD EPYC).", "r²SCAN single points in our DFT code, with a search for lower electronic states (96 atoms): 39 s on 16 vCPUs (AMD EPYC).", "the phases, bands and saddle relaxed again in PBEsol, in our DFT code, with steps from PET-MAD (96 atoms): 331 s on 8 vCPUs (AMD EPYC).", "PBEsol single points in our DFT code, with a search for lower electronic states (96 atoms): 38 s on 16 vCPUs (AMD EPYC).", "the phases, bands and saddle relaxed again in LDA, in our DFT code, with steps from PET-MAD (96 atoms): 276 s on 8 vCPUs (AMD EPYC).", "LDA single points in our DFT code, with a search for lower electronic states (96 atoms): 31 s on 16 vCPUs (AMD EPYC).", "HSE06 single points in our DFT code, with a search for lower electronic states (96 atoms): 35 s on one H200.", "r²SCAN+rVV10 single points in our DFT code, with a search for lower electronic states and Berry phases (96 atoms): 89 s on 8 vCPUs (AMD EPYC).", "r²SCAN single points in our DFT code, with a search for lower electronic states and Berry phases (96 atoms): 73 s on 16 vCPUs (AMD EPYC).", "PBEsol single points in our DFT code, with a search for lower electronic states and Berry phases (96 atoms): 56 s on 16 vCPUs (AMD EPYC).", "LDA single points in our DFT code, with a search for lower electronic states and Berry phases (96 atoms): 53 s on 16 vCPUs (AMD EPYC)."]}